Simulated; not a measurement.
{"formula": "Hf6MnP2", "space_group": "P-62m", "property": "relaxed structure and formation energy", "method": {"name": "r²SCAN", "program": "dft", "known_error": "On magnetic metals in our tests, it missed measured formation enthalpies by 0.08 eV per atom and volumes by 2% on average. Its competing phases and elements may have used any of our builds. Put on one zero, their energies agreed within 0.13 meV per atom in nine of ten, but about one magnetic run in fifty ended in another state."}, "notes": ["A learned potential took the relaxation's first steps, and DFT finished it. No distortion of lower symmetry was looked for, except any that an order of spins or orbitals brings, so the crystal may be unstable against one.", "The values with spin–orbit coupling rest on a further run, with no atom moved and the spins started along c. All the others leave it out.", "The hull is built from a list of measured and predicted phases of these elements, in the same method. Most of those were relaxed by a learned potential and then loosely by DFT, which in a few left the potential's cell as it was.", "In our tests the cohesive energies of 22 transition metals missed by 0.4 eV per atom on average, and a compound carries its elements' errors in proportion.", "The states at the Fermi level are averaged over about 0.1 eV.", "A label such as Hf1 counts that element's sites, in the structure's order.", "Our list of phases has no other structure of this formula, so none was compared.", "r²SCAN can give a metal moments that are too large, or that the real one lacks, and can choose the wrong order."], "values": {"formation_energy_eV_per_atom": -0.697, "energy_above_hull_meV_per_atom": 91, "cohesive_energy_eV_per_atom": 6.05, "band_gap_eV": 0.0, "states_at_fermi_level_per_eV_per_atom": 0.51, "unenhanced_sommerfeld_coefficient_mJ_per_K2_per_mol_of_atoms": 1.21, "density_g_per_cm3": 12.04, "volume_Å3_per_atom": 18.2, "magnetic_order": "antiferromagnetic", "kind_of_order_is_decided_in_this_method": true, "net_moment_μB_per_formula_unit": 0.0, "formation_energy_with_spin_orbit_eV_per_atom": -0.7, "band_gap_with_spin_orbit_eV": 0.0, "states_at_fermi_level_with_spin_orbit_per_eV_per_atom": 0.52, "dimensions_of_bonding": 3, "is_polar": false, "nearest_neighbours_Å": {"Hf–Mn": 2.57, "Hf–P": 2.75}, "neighbours": {"Hf1": "4 P at 2.83 Å, 1 Mn at 2.99 Å and 12 Hf (6 at 3.02 to 3.17 and 6 at 3.60 to 3.78 Å)", "Hf2": "2 Mn at 2.57 Å, 2 P at 2.75 Å and 10 Hf (2 at 3.02, 6 at 3.17 and 2 at 3.60 Å)", "Mn": "9 Hf (6 at 2.57 and 3 at 2.99 Å)", "P": "9 Hf (3 at 2.75 and 6 at 2.83 Å)"}, "shortest_distances_of_other_pairs_Å": {"Mn–Mn": 3.6}, "lowest_mixture_of_other_formulas": [{"formula": "Hf3P", "space_group": "P4_2/n", "share_of_atoms": 0.667, "formation_energy_eV_per_atom": -0.86, "structure_is_from": "the Materials Project"}, {"formula": "HfMn2", "space_group": "P6_3/mmc", "share_of_atoms": 0.167, "formation_energy_eV_per_atom": -0.192, "structure_is_from": "the Materials Project"}, {"formula": "Hf2P", "space_group": "Pnnm", "share_of_atoms": 0.167, "formation_energy_eV_per_atom": -1.096, "structure_is_from": "the Materials Project"}], "energy_above_that_mixture_meV_per_atom": 91}, "structure": {"cell": {"a": 7.247, "c": 3.6}, "sites": [["Hf", "3f", 0.4131, 0, 0], ["Hf", "3g", 0.7472, 0, 0.5], ["Mn", "1a", 0, 0, 0], ["P", "2d", "1/3", "2/3", 0.5]], "relaxed_in": "r²SCAN", "before_relaxation": {"source": "a calculated one from the Alexandria database", "space_group": "P-62m", "cell": {"a": 7.309, "c": 3.52}, "sites": [["Hf", "3f", 0.4136, 0, 0], ["Hf", "3g", 0.7484, 0, 0.5], ["Mn", "1a", 0, 0, 0], ["P", "2d", "1/3", "2/3", 0.5]]}}, "notes_on_the_results": {"notes": ["Through its 4 P, Hf1 shares edges with 8 Hf, and corners with 16 Hf (Hf–P–Hf 69 to 140°). Through its 2 P, Hf2 shares edges with 2 Hf, and corners with 12 Hf (Hf–P–Hf 69 to 140°). That count leaves out Mn.", "The formation energy is relative to hcp Hf, antiferromagnetic δ-Mn (lower in r²SCAN than its usual form) and black P (measured enthalpies usually start from red P or else from white P, which lies higher)."]}, "run_times": {"relaxation_and_ground_state": ["The learned potential PET-OMat, first guess at the structure, which DFT may not use (9 atoms): 11 s on 4 vCPUs (Intel Xeon).", "r²SCAN single point, 12 runs (9 atoms): from 19 s (112 k-points, spin-polarised) to 60 s (686 k-points, spin-polarised) on 4 vCPUs (AMD EPYC), summing to 7.1 min.", "r²SCAN single point, 11 runs (spin-polarised): from 21 s (18 atoms, 6×6×6 k-mesh, light settings) to 2.5 min (36 atoms, 144 k-points, light settings) on 16 vCPUs (AMD EPYC), summing to 11 min.", "r²SCAN relaxation, 2 runs (spin-polarised): 29 s (9 atoms, 297 k-points, 6 steps) and 50 s (18 atoms, 150 k-points, 5 steps) on 16 vCPUs (AMD EPYC).", "r²SCAN single point with band energies (18 atoms, 336 k-points, bands at 150 k-points, spin-polarised): 2.3 min on 16 vCPUs (AMD EPYC).", "r²SCAN single point with density of states (18 atoms, 64 k-points, 512-point k-mesh for the density of states, spin-polarised): 57 s on 16 vCPUs (AMD EPYC).", "r²SCAN+SOC single point with density of states (18 atoms, 64 k-points, 512-point k-mesh for the density of states): 3.0 min on 16 vCPUs (AMD EPYC).", "Together these used 5.5 vCPU-hours."]}}